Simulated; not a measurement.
{"formula": "KCdAs", "space_group": "P4/nmm", "property": "Bader charges", "method": {"name": "r²SCAN+rVV10, with Bader's analysis of the density", "program": "our DFT code", "known_error": "In our tests on over 100 crystals, our DFT code's and VASP's mean charges of an element differed by 0.01 e in the median, and by about 0.3 e at most, in perchlorates, where our DFT code's match a calculation with all the electrons."}, "notes": ["A Bader charge is not an oxidation state: in a salt it's usually smaller, and in an alloy it also counts how the atoms share the space.", "Our own script averages the atoms' charges, and gives any maximum of the density on a bond between two like atoms of a non-metal or metalloid to those atoms."], "caution": "The crystal's structure or ground state is in some doubt; see the notes after the results.", "structure": {"origin_choice": 2, "cell": {"a": 4.538, "c": 7.852}, "sites": [["K", "2c", 0.25, 0.25, 0.3506], ["Cd", "2a", 0.75, 0.25, 0], ["As", "2c", 0.25, 0.25, 0.7919]], "relaxed_in": "r²SCAN+rVV10", "starting_structure": "a calculated one from the Materials Project"}, "values": {"mean_charges_e": {"K": 0.75, "Cd": 0.43, "As": -1.19}, "mean_basin_volumes_Å3": {"K": 22.7, "Cd": 20.8, "As": 37.3}}, "ground_state": {"method": "r²SCAN+rVV10", "program": "our DFT code", "energy_above_hull_meV_per_atom": 0, "magnetic_order": "none"}, "notes_on_the_results": {"notes": ["The remaining notes are on the crystal's structure and ground state.", "At its size, the gap in r²SCAN+rVV10 is typically 20 to 40% too narrow, by our tests, and can be under half the real one."]}, "run_times": {"this_property": ["Our DFT code, r²SCAN+rVV10 single point with Bader charges (6 atoms, 216 k-points): 18 s on 4 vCPUs (AMD EPYC)."]}}